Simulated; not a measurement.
{"formula": "Rb3Ba2NpO6", "space_group": "C2/m", "property": "band gap", "method": {"name": "HSE06, without phonons or spin–orbit coupling", "program": "dft", "known_error": "We have no test on such magnets, and in our tests on four magnetic dioxides of actinides HSE06 missed the measured gap by 0.3 eV on average."}, "notes": ["The least direct gap is taken within one spin.", "Spin–orbit coupling, which is left out, splits a partly filled f shell, and may change this gap markedly.", "Coordinates of k are in the reciprocal axes of the conventional cell.", "The remaining notes are on the crystal's structure and ground state.", "A partly filled 5f shell has several states in r²SCAN, and a calculation can end in one that is up to 0.1 eV per atom above the lowest, with another gap and another ranking of the magnetic orders.", "The ground state's moments on neptunium are the spins alone, without the orbital moments that spin–orbit coupling brings. The real moments on neptunium, and their order, may be quite different, or they may vanish.", "r²SCAN puts the filled 5f levels of neptunium too high and the empty ones too low, so the real gap may be much wider than r²SCAN's, as it was by 1.5 to 2 eV in our tests of three dioxides.", "r²SCAN can choose the wrong magnetic order, or give one to a crystal that really has none."], "caution": "The crystal's structure or ground state is in some doubt; see the notes after the results.", "values": {"band_gap_eV": 2.92, "gap_type": "indirect", "valence_top_at": "zone-boundary point k = (0, 1, 0)", "conduction_bottom_at": "zone-boundary point k = (0, 0, 0.5)", "least_direct_gap_eV": 3.02, "least_direct_gap_at": "zone-boundary point k = (0, 1, 0)", "band_gap_with_spin_orbit_eV": null}, "structure": {"cell": {"a": 6.622, "b": 11.417, "c": 6.816, "beta": 108.64}, "sites": [["Rb", "2a", 0, 0, 0], ["Rb", "4g", 0, 0.3369, 0], ["Ba", "4h", 0, 0.1662, 0.5], ["Np", "2d", 0, 0.5, 0.5], ["O", "4i", 0.2837, 0, 0.6867], ["O", "8j", 0.2002, 0.3636, 0.6859]], "relaxed_in": "r²SCAN", "starting_structure": "a calculated one from the Alexandria database"}, "ground_state": {"method": "r²SCAN", "program": "dft", "energy_above_hull_meV_per_atom": 0, "band_gap_eV": 1.12, "band_gap_with_spin_orbit_eV": 0.94, "magnetic_order": "ferromagnetic", "kind_of_order_is_decided_in_this_method": false}, "notes_on_the_results": {"notes": ["Both edges belong to the majority spin.", "HSE06 with spin–orbit coupling isn't set up here for magnets. The change that the coupling makes in r²SCAN would leave a gap of 2.74 eV, but what it does to this partly filled shell there needn't hold in HSE06.", "The remaining notes are on the crystal's structure and ground state.", "The magnetic order is undecided, since the lowest states are too close to rank with confidence."]}, "run_times": {"this_property": ["HSE06 single point with band energies, 2 runs (12 atoms, 30 k-points, bands at 8 k-points, spin-polarised): 2.9 to 18 min each on 16 vCPUs.", "PBEsol+U single point, 2 runs (12 atoms, 18 k-points, spin-polarised): 19 to 24 s each on 4 vCPUs (Intel Xeon).", "PBEsol+U search for the lowest filling of the orbitals (12 atoms, 18 k-points, spin-polarised, light settings): 84 s on 4 vCPUs (Intel Xeon).", "Together these used 5.8 vCPU-hours."]}}